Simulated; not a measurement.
{"formula": "NaCeTiO4", "space_group": "P4/nmm", "property": "magnetic ground state among collinear orders", "method": {"name": "r²SCAN+U (U = 1 eV on Ce and 1.4 eV on Ti)", "program": "dft", "known_error": "On oxides and halides of Ce and uranium we have tested it on only two measured magnets, which are too few to give its error."}, "notes": ["The moments are spins alone, and a site's is that within a sphere whose radius is about 0.4 of its atom's shortest bond.", "In our tests on UO₂, CeO₂ and CeF₃, the gap in r²SCAN+U was about 1 to 3 eV too narrow (against the measured gaps in Chen and Kaltsoyannis, J. Phys. Chem. C 126, 11426, 2022; Lukens et al., Chemical Science, 2023; and Itoh et al., Journal of Luminescence, 2009)."], "caution": "Some of these results are doubtful; see the notes after them.", "structure": {"origin_choice": 2, "cell": {"a": 3.74, "c": 13.113}, "sites": [["Na", "2c", 0.25, 0.25, 0.0819], ["Ce", "2c", 0.25, 0.25, 0.3913], ["Ti", "2c", 0.25, 0.25, 0.7747], ["O", "2c", 0.25, 0.25, 0.5697], ["O", "2c", 0.25, 0.25, 0.9079], ["O", "4f", 0.75, 0.25, 0.2625]], "relaxed_in": "r²SCAN+U (U = 1 eV on Ce and 1.4 eV on Ti)", "starting_structure": "a calculated one, made by putting other elements into a structure from the Materials Project or the Crystallography Open Database and relaxing it with the learned potential PET-OMat"}, "values": {"magnetic_order": "ferromagnetic", "kind_of_order_is_decided_in_this_method": false, "net_moment_μB_per_formula_unit": 1.0, "magnetisation_T": 0.13, "site_moments_μB": {"Ce": 0.93}, "list_of_orders": [{"order": "spins opposed in none of the Ce–Ce pairs at 3.74 Å, none at 3.89 Å, none at 5.27 Å, none at 5.30 Å and all at 10.59 Å", "energy_meV_per_magnetic_atom": 0.0}, {"order": "parallel spins", "energy_meV_per_magnetic_atom": 0}, {"order": "spins opposed in none of the Ce–Ce pairs at 3.74 Å, all at 3.89 Å, none at 5.27 Å, none at 5.30 Å and none at 10.59 Å", "energy_meV_per_magnetic_atom": 0.2}, {"order": "spins opposed in none of the Ce–Ce pairs at 3.74 Å, all at 3.89 Å, none at 5.27 Å, none at 5.30 Å and all at 10.59 Å", "energy_meV_per_magnetic_atom": 0.2}, {"order": "spins opposed in half of the Ce–Ce pairs at 3.74 Å, half at 3.89 Å, all at 5.27 Å, all at 5.30 Å and half at 10.59 Å", "energy_meV_per_magnetic_atom": 0.4}]}, "ground_state": {"method": "r²SCAN+U", "program": "dft", "energy_above_hull_meV_per_atom": 15}, "notes_on_the_results": {"notes": ["By their coarse meshes of k-points, the list's energies can be several meV off.", "The lowest orders that were compared lie within 1 meV per magnetic atom of each other, so in this method the crystal would order only below about 10 K, if at all, unless other pairs of spins couple more strongly.", "The magnetic order is undecided, since the lowest states are too close to rank with confidence. One of them has opposed spins and no net moment, and the values are for another. The pairs that O bridges at over 140° are Ce–O–Ce at 5.29 Å (158°).", "This is the lowest state found from ten collinear starts. The list's distances and energies, per Ce, are from rougher runs with fewer k-points, on the structure relaxed from parallel spins. The gap depends on the order: in r²SCAN+U and on the same k-points, another state, with opposed spins and no net moment, has a gap that is 0.06 eV wider. In the rougher runs, an opposed order at +0.5 meV per Ce has a gap in r²SCAN+U that is 0.21 eV wider than parallel spins'. The list leaves out further states, from +0.4 up.", "An order of the f orbitals strains the crystal by up to 0.3%, which is averaged out in the structure that is given.", "The electrons with a U may settle in several states, and this is the lowest that a search found in this cell. The orbitals with a U have less symmetry than the starting structure, and the atoms were free to follow. The moment on Ce is the spin alone, without the orbital moment, which opposes the spin and is usually larger. A run that starts from free atoms' orbitals, with high parallel spins, ends instead in a metal. That lies 55 meV per atom above the lowest state that a search of the orbitals finds, with both on a starting guess that a learned potential had relaxed and DFT hadn't."]}}